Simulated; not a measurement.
{"property": "capture of carriers at a defect's level", "host": "wurtzite GaN", "formula": "GaN", "space_group": "P6_3mc", "defect": "Cd on a site of Ga next to a vacancy of N", "symbol": "Cd_Ga–v_N", "level": "(+1/0)", "series": ["Capture at the levels of Cd_Ga–v_N in wurtzite GaN", "Capture at the (+1/0) level of Cd_Ga in wurtzite GaN, alone and with a neighbouring defect", "Capture at the (+1/0) level of v_N in wurtzite GaN, alone and with a neighbouring defect"], "method": "Every value is calculated by DFT, and not measured, in our plane-wave PAW DFT code. Each is under its method's name: the screened hybrid HSE06; DD-r²SCAN, which is r²SCAN with a share of 1/ε∞ = 0.184 of unscreened exact exchange; the middle-range hybrid HISS; or plain r²SCAN, whose gap is too narrow. The cell has 156 sites, on r²SCAN's lattice, with one mean-value k-point and smooth cutoffs centred on 480 eV (HSE06 and HISS) and 510 eV (DD-r²SCAN and r²SCAN). Each charge's start came from a search of many sites, shapes and spins in r²SCAN and HSE06, on an earlier build. HSE06 relaxed those starts. To find two states that a downhill path joins, one charge's structure is then given the other charge and relaxed. Each method relaxed both states at those spins, and followed each along the line through the minima, with closed shells kept unpolarised. Lower electronic states were searched for at both minima's structures, and not at the other points. The points take a looser SCF tolerance than the default, which moved a test's energy by under 0.2 meV. Where the carrier leaves its orbital on the defect, the difference of the two curves is extended as a straight line. Levels have Kumagai and Oba's correction (Phys. Rev. B 89, 195205), and count from that method's own band edges. The ions beyond the cell are added, as a second vibration that a point charge displaces, to the relaxation energies, Huang–Rhys factors, light, barriers and cross-sections. Cross-sections follow Alkauskas, Yan and Van de Walle (Phys. Rev. B 90, 075202), on each method's anharmonic curves. All take HSE06's electron–phonon coupling with the bands within 26 meV of the edge, uncorrected for the cell's charge, and a point charge's Sommerfeld factor at HSE06's harmonic mean mass. That analysis is by our own code. There is no spin–orbit coupling, dispersion term, vibrational entropy or narrowing of the gap by vibrations.", "lab_check": {"result": "This kind missed most of the marks that were set before it was compared with measurements. Only its levels passed. The figures are HSE06's, mostly for Si, Ge and GaN, and no gate oxide or silicon nitride was checked.", "levels": "Passed in HSE06 and DD-r²SCAN, and missed in the other two. 55 of 57 were found, and missed by 0.13 eV on average (10% of the gap), and by up to 0.67. DD-r²SCAN's missed by 0.13, HISS's by 0.18 and r²SCAN's by 0.28. Differences within a host missed by 0.14 eV, which is 90% of their mean size, though those over 0.2 eV had the right sign in 93% of pairs. The only three in oxides (Ga₂O₃ and ZnO) were all about 0.4 eV too shallow (34 to 71% of their depth). HSE06's gaps of GaN and AlN are 8% too narrow, and the other hybrids' 5 to 16% too wide. Oxides' gaps may be further off.", "relaxation_energies": "Missed. 20 were too large by 0.17 eV on average (53% of the measured mean), as an offset and not a factor, and the other hybrids' were larger still. In GaN about 0.07 eV of that comes from how the measured ones are defined. Changes within a host were good to 28%, and those over 0.1 eV had the right sign in 96% of pairs. Ten phonon energies were 37% too low, largely as they leave out the ions beyond the cell.", "light": "Missed. All 16 energies were too low, by 0.45 eV on average (17%; DD-r²SCAN's missed by 12% and HISS's by 11%) and by up to 1.3 in ZnO, though changes over 0.2 eV within a host all had the right sign. Ten widths in GaN were within 11% on average, but their order was unreliable.", "cross_sections": "Missed badly. 30 of 44 got a value. The 16 that release under three times their relaxation energy were off by a median factor of 10, and by up to 10⁵. The other 14 were off by a median factor of about 6,000, and by up to 10¹⁰ or more, nearly all too low, as were all 7 at attractive centres.", "barriers": "Missed. The cross-sections' own had a value for only 11, which missed by 0.02 eV on average, or as much as their size. Of the 16 classical barriers on the curves, 8 were under 0.1 eV, and the rest were 0.12 to 2.3 eV. So a high barrier or a small cross-section here doesn't show that the real capture is slow."}, "known_error": "A random sample, of 69 levels of 25 defects, was repeated in HSE06 in a cell about twice as large, at one k-point. In gaps over 2 eV the levels moved by 0.3% of the gap on average, the relaxation energies by 1.5% of their mean and the barriers by 5% of theirs. In narrower gaps those were 1.3%, 7% and 27%, the last mostly in a few cases. Cross-sections typically moved under twofold, but at worst by over 10⁵ (in Ge). By the later, fuller set of those repeats, about one in nine distances between the minima, and one in seven Huang–Rhys factors, moved by 10% or more. Searching 26 crossings in all coordinates changed their barriers by about 20% of their mean, and lowered 5 by over 0.1 eV. In a small cell, VASP's HSE06 repeated 172 sums of the two relaxation energies to 0.3% of their mean in the wider gaps, and to 0.5% in the narrower. In one more it ended in another electronic state, and was 55% higher. A barrier that rests on an extended curve is rough. Searching 61 defects again, with three times the random moves, found a lower state at 7 of their 183 stable charges (4%).", "definitions": "Q is the mass-weighted distance along the straight line from the higher charge's minimum (x = 0) to the lower's (x = 1). A charge's relaxation energy is its energy at the other's structure above its own minimum. Its phonon energy is from the cell's curvature along Q about that minimum, and its Huang–Rhys factor counts the phonons in its relaxation. A barrier on the curves is the least classical energy at which the two states meet, with the carrier at its band's edge. Tunnelling or a crossing off the line can make a real activation energy far lower, and a repulsive centre's field adds to it. Marcus's is (released − λ)²/4λ, for the mean relaxation energy λ, where the two are within twofold. A capture is inverted if it releases more than the final charge's relaxation energy. Light's energies are vertical ones, between the level and that band's edge. They're given where they lie in the gap and both charges keep the carrier on the defect, and don't show that it glows. A width is at half height, for a Gaussian. It takes one vibration along the line for all those in the cell, and so is narrower than they would give wherever soft and stiff ones both take part. A cross-section is for direct capture by many phonons alone, into one final structure, and is the coefficient over √(3kT/m), with the density-of-states mass. It leaves out capture through excited or hydrogen-like states, other vibrations, Auger capture and light, so a real one can be far larger. The carrier is taken to be in its band, though many oxides trap holes by themselves. A host's atom between the sites, with an empty site beside it, has sometimes just swung aside by about 1 Å, with its bonds whole. A small v is a vacancy.", "notes_with_values_in_HSE06_unless_they_name_another_method": ["Some of these results are doubtful; see the notes after them."], "band_gap_eV": {"HSE06": 3.21, "DD-r²SCAN": 3.69, "HISS": 4.06, "r²SCAN": 2.36}, "level_above_valence_band_eV": {"HSE06": 0.6, "DD-r²SCAN": 0.85, "HISS": 1.03, "r²SCAN": 0.06}, "distance_between_the_minima_u½Å": {"HSE06": 3.45, "DD-r²SCAN": 3.55, "HISS": 3.69, "r²SCAN": 3.12}, "longest_move_of_an_atom_Å": {"HSE06": 0.21, "DD-r²SCAN": 0.21, "HISS": 0.22, "r²SCAN": 0.19}, "part_of_each_relaxation_energy_from_ions_beyond_the_cell_eV": 0.14, "states": [{"charge": 1, "net_spin_μB": 1, "structure_in_HSE06": "One Cd lies on a 4-fold site of Ga, with 3 N at 2.18 Å. A 4-fold site of N is empty, 1.74 Å from the Cd.", "relaxation_is_a_rough_one_from_an_extended_curve_in": "r²SCAN", "relaxation_energy_eV": {"HSE06": 0.7, "DD-r²SCAN": 0.73, "HISS": 0.84, "r²SCAN": 0.51}, "phonon_energy_meV": {"HSE06": 19, "DD-r²SCAN": 19, "HISS": 20, "r²SCAN": 19}, "Huang_Rhys_factor": {"HSE06": 30.0, "DD-r²SCAN": 32.0, "HISS": 36.0, "r²SCAN": 21.0}}, {"charge": 0, "net_spin_μB": 0, "structure_in_HSE06": "One Cd lies 0.39 Å from a 4-fold site of Ga, with 3 N at 2.22 to 2.23 Å. A 4-fold site of N is empty, 1.56 Å from the Cd.", "relaxation_energy_eV": {"HSE06": 0.85, "DD-r²SCAN": 0.88, "HISS": 0.96, "r²SCAN": 0.72}, "phonon_energy_meV": {"HSE06": 24, "DD-r²SCAN": 24, "HISS": 24, "r²SCAN": 24}, "Huang_Rhys_factor": {"HSE06": 31.0, "DD-r²SCAN": 33.0, "HISS": 36.0, "r²SCAN": 26.0}}], "electron_capture": {"reaction": "Cd_Ga–v_N(+1) + e⁻ → Cd_Ga–v_N(0)", "centre": "attractive", "energy_released_eV": {"HSE06": 2.62, "DD-r²SCAN": 2.84, "HISS": 3.03, "r²SCAN": 2.31}, "Marcus's_barrier_eV": {"HSE06": 1.1, "DD-r²SCAN": 1.3, "HISS": 1.26, "r²SCAN": 1.16}, "emitted_light_eV": {"HSE06": 1.77, "DD-r²SCAN": 1.97, "HISS": 2.07, "r²SCAN": 1.59}, "its_width_at_0_K_eV": {"HSE06": 0.4, "DD-r²SCAN": 0.4, "HISS": 0.41, "r²SCAN": 0.39}, "absorbed_light_that_frees_the_carrier_eV": {"DD-r²SCAN": 3.57, "HISS": 3.87}, "doubts_on_the_cross_section": "In HSE06 the capture releases over three times its relaxation energy, where one vibration gives far too little, and other routes usually take over. An attractive centre often captures much faster through its hydrogen-like states.", "direct_multiphonon_cross_section_at_300_K_cm²": {"HSE06": 3.4e-22, "DD-r²SCAN": 6.9e-24, "HISS": 1.4e-24, "r²SCAN": 6.8e-21}, "its_range_among_the_hybrids_in_decades": 2.4, "in_HSE06": {"coupling_eV_per_u½Å": 0.096, "coupling_taken_at": "Cd_Ga–v_N(+1)", "Sommerfeld_factor_at_300_K": 7.4, "coefficient_at_300_K_cm³_per_s": 8.8e-15, "cross_section_cm²": {"150 K": 2.6e-24, "450 K": 1.6e-20}, "its_activation_energy_near_300_K_eV": 0.23}}, "hole_capture": {"reaction": "Cd_Ga–v_N(0) + h⁺ → Cd_Ga–v_N(+1)", "centre": "neutral", "energy_released_eV": {"HSE06": 0.6, "DD-r²SCAN": 0.85, "HISS": 1.03, "r²SCAN": 0.06}, "barrier_rests_on_an_extended_curve_in": "DD-r²SCAN and HISS", "barrier_on_the_curves_eV": {"HSE06": 0.0, "DD-r²SCAN": 0.01, "HISS": 0.01}, "Marcus's_barrier_eV": {"HSE06": 0.01, "DD-r²SCAN": 0.0, "HISS": 0.0, "r²SCAN": 0.13}, "emitted_light_eV": {"DD-r²SCAN": 0.12, "HISS": 0.19}, "absorbed_light_that_frees_the_carrier_eV": {"HSE06": 1.44, "DD-r²SCAN": 1.72, "HISS": 1.99, "r²SCAN": 0.78}, "direct_multiphonon_cross_section_at_300_K_cm²": {"HSE06": 5.3e-16, "DD-r²SCAN": 5.9e-16, "HISS": 4.9e-16, "r²SCAN": 2.7e-18}, "its_range_among_the_hybrids_in_decades": 0.1, "in_HSE06": {"coupling_eV_per_u½Å": 0.0039, "coupling_taken_at": "Cd_Ga–v_N(+1)", "Sommerfeld_factor_at_300_K": 1.0, "coefficient_at_300_K_cm³_per_s": 5.3e-09, "cross_section_cm²": {"150 K": 8.9e-16, "450 K": 3.8e-16}, "its_activation_energy_near_300_K_eV": -0.02}}, "agreement_between_methods": {"the_level_lies": {"in the gap's lower half": "HSE06, DD-r²SCAN, HISS and r²SCAN"}, "the_lower_barrier_on_the_curves_is": {"the hole's": "HSE06, DD-r²SCAN, HISS and r²SCAN"}, "the_electron's_capture_is": {"inverted": "HSE06, DD-r²SCAN, HISS and r²SCAN"}, "the_hole's_capture_is": {"not inverted": "HSE06 and r²SCAN", "inverted": "DD-r²SCAN and HISS"}, "range_of_λ_among_the_hybrids_as_percent_of_its_mean": 15}, "atoms_in_HSE06": {"orbital_that_takes_the_carrier": "By Löwdin's projections at x = 0.5 and one k-point, which can make like atoms differ, it has 15% on Ga1 (mostly p), 15% on Ga2 (mostly p), 12% on Ga3 (mostly p) and 6% on Cd1 (mostly s), and 7% on the half of the atoms that is furthest from the defect.", "bonds_and_near_distances_that_change_most_Å_from_+1_to_0": ["Ga2–Ga3 3.596 → 3.278", "Ga3–Ga1 3.595 → 3.278", "Ga3–Cd1 3.247 → 2.935", "N2–Cd1 2.177 → 2.223", "N1–Cd1 2.175 → 2.222", "N3–Cd1 2.182 → 2.228", "N4–Ga1 1.900 → 1.938", "Ga2–N6 1.900 → 1.938", "Ga2–N5 1.895 → 1.933"], "shortest_distances_between_a_vacancy's_neighbours_Å": ["Ga–Cd 3.18 → 2.90 (3.18 in the perfect crystal)", "Ga–Cd 3.18 → 2.90 (3.18 in the perfect crystal)", "Ga–Cd 3.25 → 2.93 (3.18 in the perfect crystal)", "Ga–Ga 3.53 → 3.24 (3.18 in the perfect crystal)", "Ga–Ga 3.60 → 3.28 (3.18 in the perfect crystal)", "Ga–Ga 3.60 → 3.28 (3.18 in the perfect crystal)"], "columns": "atom | place at x = 0, in Å from the defect's middle | move to x = 1, in Å | moments at x = 0 and 1, in μB | Bader charges likewise", "nearest_atoms": ["Cd1 | 0.00 -0.82 0.28 | 0.00 0.17 -0.06 | 0.17 0.00 | 0.76 0.63", "Ga1 | -1.76 1.82 0.43 | 0.15 -0.08 -0.06 | 0.13 0.00 | 1.45 1.37", "Ga2 | 1.76 1.82 0.44 | -0.14 -0.08 -0.06 | 0.13 0.00 | 1.45 1.37", "N1 | -1.73 -1.98 -0.35 | 0.03 0.01 0.01 | 0.02 0.00 | -1.64 -1.65", "N2 | 1.73 -1.98 -0.35 | -0.03 0.01 0.01 | 0.02 0.00 | -1.64 -1.65", "N3 | 0.00 -0.98 2.46 | 0.00 0.00 -0.03 | 0.03 0.00 | -1.63 -1.65", "Ga3 | 0.00 0.80 -2.53 | 0.00 0.01 0.21 | 0.10 0.00 | 1.51 1.41", "N4 | -1.59 1.75 2.32 | 0.01 0.00 -0.01 | 0.03 0.00 | -1.67 -1.67", "N5 | 3.19 0.81 -0.29 | -0.01 0.00 0.00 | 0.03 0.00 | -1.67 -1.68", "N6 | 1.59 1.75 2.33 | -0.01 0.00 -0.01 | 0.03 0.00 | -1.67 -1.67"]}, "curves_in_HSE06": {"columns": "x | Q in u½Å | the cell's energy in eV above its own minimum, of Cd_Ga–v_N(+1) | of Cd_Ga–v_N(0). Brackets mark a point that the curve leaves out, as one charge's electrons are changing their state there or before it, and a dash one that wasn't obtained.", "points": ["-2.32 | -7.99 | 2.580 | (5.580)", "-1.67 | -5.75 | 1.386 | 4.053", "-1.07 | -3.69 | 0.589 | 2.653", "-0.51 | -1.74 | 0.135 | 1.502", "0.00 | 0.00 | 0.000 | 0.704", "0.25 | 0.86 | 0.034 | 0.408", "0.50 | 1.72 | 0.137 | 0.187", "0.75 | 2.59 | 0.311 | 0.048", "1.00 | 3.45 | 0.553 | 0.000", "1.43 | 4.93 | (0.892) | 0.156", "1.83 | 6.32 | – | 0.624", "2.22 | 7.65 | – | 1.429", "2.60 | 8.96 | – | 2.639"]}, "host_crystal": {"primitive_cell_Å": ["3.1839 0.0000 0.0000", "-1.5920 2.7574 0.0000", "0.0000 0.0000 5.1846"], "supercell_matrix": [[3, -1, 1], [-2, -3, 2], [1, -2, -2]], "nearest_image_Å": 12.6, "means_over_directions_in_r²SCAN": {"optical_permittivity": 5.43, "static_permittivity": 9.95, "mean_longitudinal_optical_phonon_meV": 91}, "masses_of_one_band_and_valley_in_HSE06": {"electron": {"density_of_states": 0.2, "harmonic_mean": 0.2}, "hole": {"density_of_states": 1.4, "harmonic_mean": 0.51}}}, "notes_on_the_results": {"notes_with_values_in_HSE06_unless_they_name_another_method": ["Cd_Ga–v_N(+1) is never the lowest charge (a negative U), by at least 0.04 eV: +2 and 0 are equal at 0.64 eV from the valence band's edge."]}, "run_times": ["HSE06 relaxation and search for lower electronic states in our DFT code, 3 runs (155 atoms): 17 to 19 s each on one H200.", "HSE06 in our DFT code: both charges' relaxations, the points of both curves, and the searches for lower electronic states (155 atoms): 130 s on one H200.", "HSE06 relaxation of the perfect supercell, and band edges in the primitive cell, in our DFT code (156 atoms): 19 s on one H200.", "HSE06 electron–phonon couplings with the band edges in our DFT code (155 atoms): 100 s on one H200.", "DD-r²SCAN in our DFT code: both charges' relaxations, the points of both curves, and the searches for lower electronic states (155 atoms): 167 s on one H200.", "DD-r²SCAN relaxation of the perfect supercell, and band edges in the primitive cell, in our DFT code (156 atoms): 17 s on one H200.", "HISS in our DFT code: both charges' relaxations, the points of both curves, and the searches for lower electronic states (155 atoms): 170 s on one H200.", "HISS relaxation of the perfect supercell, and band edges in the primitive cell, in our DFT code (156 atoms): 28 s on one H200.", "r²SCAN in our DFT code: both charges' relaxations, the points of both curves, and the searches for lower electronic states (155 atoms): 464 s on 32 vCPUs (AMD EPYC).", "r²SCAN relaxation of the perfect supercell, and band edges in the primitive cell, in our DFT code (156 atoms): 12 s on one H200."]}